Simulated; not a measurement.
{"formula": "Na2Li2PdO4", "space_group": "C2/m", "property": "refractive index and optical absorption", "method": {"name": "r²SCAN by independent particles, moved to HSE06's gap, without excitons, local fields, phonons or spin–orbit coupling", "program": "dft", "known_error": "In our tests on 54 crystals with direct gaps over 1.2 eV, it missed the refractive index measured below the gap by 3% on average, while Abbe numbers were about a quarter too high, and absorption near the edge was often only half the measured."}, "notes": ["If this gap lies between the filled and the empty d levels of Pd, excitations within that shell can absorb light far below it.", "The onsets share the error of HSE06's gap. We have no test on such crystals, and in our tests on nine compounds of Pd, Pt or Ir without moments, none an oxide, fluoride or chloride, HSE06 missed the measured gap by 0.3 eV on average, either way.", "Coordinates of k are in the reciprocal axes of the conventional cell.", "The remaining notes are on the crystal's structure and ground state.", "In our tests on compounds of Rh, Ir, Pd, Pt or Au with oxygen or a halogen, the gap in r²SCAN was typically 30 to 50% narrower than HSE06's, which may itself be too wide."], "values": {"refractive_index_at_long_wavelengths": 2.16, "electronic_permittivity": 4.66, "refractive_index_at_589_nm": 2.3, "refractive_index_at_589_nm_by_polarisation": {"at 12° from c": 2.14, "at 14° from a": 2.34, "along b": 2.41}, "birefringence_at_long_wavelengths": 0.228, "birefringence_at_589_nm": 0.266, "abbe_number": 10, "onset_of_direct_absorption_at_1_per_μm_eV": 2.97, "onset_above_band_gap_eV": 0.36, "onset_of_direct_absorption_at_10_per_μm_eV": 3.51, "direct_absorption_at_589_nm_per_μm": 0, "efficiency_of_an_ideal_solar_cell_0.5_μm_thick_by_direct_absorption_percent": 4.5}, "structure": {"cell": {"a": 11.508, "b": 3.123, "c": 5.874, "beta": 116.83}, "sites": [["Na", "4i", 0.1502, 0, 0.5325], ["Li", "4i", 0.3234, 0, 0.0189], ["Pd", "2a", 0, 0, 0], ["O", "4i", 0.2011, 0, 0.1698], ["O", "4i", 0.4977, 0, 0.7723]], "relaxed_in": "r²SCAN", "starting_structure": "a calculated one from the Alexandria database"}, "ground_state": {"method": "r²SCAN", "program": "dft", "energy_above_hull_meV_per_atom": 61, "magnetic_order": "none"}, "notes_on_the_results": {"notes": ["Every transition is moved up by 1.25 eV, which makes the least direct gap 2.76 eV, as in HSE06. The band gap in HSE06 is 2.61 eV, and without phonons nothing is absorbed between the two.", "The transition across r²SCAN's least direct gap, at the zone-boundary point k = (1, 0, 0), is forbidden or nearly so: its Kane energy 2|p|²/m is under 0.01 eV. The first transition at that point whose mean Kane energy is 1 eV or more lies 1.39 eV higher.", "Some polarisation reaches 1 per μm at 2.93 eV, and at 3.03 eV all of them do, a spread of 0.10 eV. The first polarisation lies along b and the last nearly perpendicular to the bc plane, 90° apart.", "Up to 10 eV, the mean ε₂, smoothed by 0.1 eV, has peaks of 9.1 at 4.5 eV, 8.8 at 5.0 eV and 7.4 at 5.6 eV.", "Sunlight (AM1.5G) offers 4.9 mA/cm² above the band gap of 2.61 eV, of which a film 500 nm thick on a mirror, with no reflection at its front, absorbs 2.1 by direct transitions. With only the radiative loss of a perfect absorber with that gap, a film's efficiency would be 4.5%."]}, "run_times": {"this_property": ["HSE06 single point with band energies (9 atoms, 225 k-points, bands at 8 k-points): 38 s on 16 vCPUs (Intel Xeon).", "r²SCAN single point with independent-particle optics (9 atoms, 200 k-points, 100-point k-mesh for the optics, 62 bands, k·p interpolation between the k-points): 41 s on 4 vCPUs (Intel Xeon).", "r²SCAN single point with independent-particle optics (9 atoms, 200 k-points, 1 k-point for the optics, 18 empty bands): 13 s on 4 vCPUs (Intel Xeon).", "Together these used 14 vCPU-minutes."]}}